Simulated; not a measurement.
{"formula": "Na4LiBiO5", "space_group": "C2/m", "property": "effective masses", "method": {"name": "r²SCAN without spin–orbit coupling or phonons, as the bare bands' conductivity masses, averaged over each edge's carriers at 300 K", "program": "The DFT code and BoltzTraP2 26.3.1", "known_error": "In our tests against HSE06 with spin–orbit coupling, r²SCAN's mean masses were 8% off for the electrons of 12 semiconductors and 13% off for the holes of nine, which were mostly too light."}, "notes": ["A carrier's mass is the harmonic mean over directions.", "The distance to the next band is the least at one k-point, among the states within 0.1 eV of the edge.", "Spin–orbit coupling on its heavy atoms can change the masses markedly.", "Coordinates of k are in the reciprocal axes of the conventional cell.", "The remaining notes are on the crystal's structure and ground state.", "The gap in r²SCAN is typically 20 to 30% too narrow, by our tests."], "values": {"electron_mass_mₑ": 0.45, "electron_masses_by_direction_mₑ": {"at 8° from c": 0.35, "along b": 0.49, "at 8° from the normal to the bc plane": 0.57}, "electron_density_of_states_mass_mₑ": 0.45, "effective_density_of_conduction_states_at_300_K_per_cm3": 7.5e+18, "conduction_bottom_at": "Γ", "distance_to_the_next_conduction_band_eV": 3.07, "hole_mass_mₑ": 2.1, "hole_masses_by_direction_mₑ": {"along c": 0.72, "normal to the bc plane": 29, "along b": 47}, "hole_density_of_states_mass_mₑ": 7.4, "effective_density_of_valence_states_at_300_K_per_cm3": 5.1e+20, "valence_top_at": "zone-boundary point k = (1, 0, 0)", "distance_to_the_next_valence_band_eV": 0.03}, "structure": {"cell": {"a": 10.717, "b": 4.535, "c": 6.168, "beta": 108.4}, "sites": [["Na", "4i", 0.3063, 0, 0.1664], ["Na", "4i", 0.3224, 0, 0.6537], ["Li", "2a", 0, 0, 0], ["Bi", "2c", 0, 0, 0.5], ["O", "2d", 0, 0.5, 0.5], ["O", "4i", 0.1333, 0, 0.3148], ["O", "4i", 0.1464, 0, 0.8166]], "relaxed_in": "r²SCAN", "starting_structure": "a calculated one, made by putting other elements into a structure from the Materials Project or the Crystallography Open Database and relaxing it with the learned potential PET-OMat"}, "ground_state": {"method": "r²SCAN", "program": "dft", "energy_above_hull_meV_per_atom": 20, "magnetic_order": "none"}, "run_times": {"this_property": ["r²SCAN single point with band energies (11 atoms, 60 k-points, bands at 109 k-points): 11 s on 4 vCPUs (Intel Xeon).", "r²SCAN single point with band energies, 4 runs (11 atoms, 60 k-points): from 6 s (bands at 298 k-points) to 14 s (bands at 320 k-points) on 16 vCPUs (Intel Xeon), summing to 37 s.", "BoltzTraP2, band interpolation and Boltzmann transport (11 atoms, 5 bands, 633 irreducible k-points): 11 s on 4 vCPUs (Intel Xeon).", "Together these used 11 vCPU-minutes."]}}